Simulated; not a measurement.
{"formula": "Na2NiRh3F12", "space_group": "R-3m", "property": "relaxed structure and formation energy", "method": {"name": "r²SCAN+U (U = 2.4 eV on Ni)", "program": "dft", "known_error": "On oxides and halides with a U in our tests, it missed measured formation enthalpies by 0.03 eV per atom and volumes by 1% on average. Its competing phases and elements may have used any of our builds. Put on one zero, their energies agreed within 0.13 meV per atom in nine of ten, but about one magnetic run in fifty ended in another state."}, "notes": ["A learned potential took the relaxation's first steps, and DFT finished it. No distortion of lower symmetry was looked for, except any that an order of spins or orbitals brings, so the crystal may be unstable against one.", "The hull is built from a list of measured and predicted phases of these elements, in the same method. Most of those were relaxed by a learned potential and then loosely by DFT, which in a few left the potential's cell as it was.", "The energies of the metals with a U, and of O₂, F₂ and Cl₂, each have a shift that is fitted to measured formation enthalpies.", "In our tests on fluorides of Cr and Co, the method favoured the metal's higher valence by about 0.2 eV per metal atom, which bears on the energy above the hull.", "The states at the Fermi level are averaged over about 0.1 eV.", "A label such as F1 counts that element's sites, in the structure's order.", "The formation energy is relative to bcc Na, Ni's fitted energy, fcc Rh and F₂'s fitted energy.", "Our list of phases has no other structure of this formula, so none was compared.", "r²SCAN+U can choose the wrong magnetic order, or give one to a crystal that really has none."], "caution": "Some of these results are doubtful; see the notes after them.", "structure": {"cell": {"a": 7.429, "c": 17.941}, "sites": [["Na", "6c", 0, 0, 0.2983], ["Ni", "3a", 0, 0, 0], ["Rh", "9d", 0.5, 0, 0.5], ["F", "18h", 0.1265, 0.8735, 0.2], ["F", "18h", 0.1327, 0.8673, 0.9416]], "relaxed_in": "r²SCAN+U (U = 2.4 eV on Ni)", "before_relaxation": {"source": "a calculated one from the Alexandria database", "space_group": "R-3m", "cell": {"a": 7.501, "c": 18.124}, "sites": [["Na", "6c", 0, 0, 0.3003], ["Ni", "3a", 0, 0, 0], ["Rh", "9d", 0.5, 0, 0.5], ["F", "18h", 0.1284, 0.8716, 0.2002], ["F", "18h", 0.1338, 0.8662, 0.9423]]}}, "values": {"formation_energy_eV_per_atom": -2.04, "energy_above_hull_meV_per_atom": 120, "band_gap_eV": 0.0, "states_at_fermi_level_per_eV_per_atom": 0.24, "unenhanced_sommerfeld_coefficient_mJ_per_K2_per_mol_of_atoms": 0.56, "density_g_per_cm3": 3.73, "volume_Å3_per_atom": 15.88, "magnetic_order": "ferromagnetic", "kind_of_order_is_decided_in_this_method": true, "net_moment_μB_per_formula_unit": 1.0, "dimensions_of_bonding": 3, "is_polar": false, "nearest_neighbours_Å": {"Rh–F": 1.99, "Ni–F": 2.0, "Na–F": 2.4}, "neighbours": {"Na": "6 F (3 at 2.40 and 3 at 2.61 Å)", "Ni": "6 F at 2.00 Å [NiF₆ octahedron, angles 85 to 95°]", "Rh": "6 F (2 at 1.99 and 4 at 2.03 Å) [RhF₆ octahedron, angles 82 to 98°]", "F1": "2 Rh at 2.03 Å (133° apart) and 1 Na at 2.40 Å", "F2": "1 Rh at 1.99 Å, 1 Ni at 2.00 Å (Rh–F–Ni 134°) and 1 Na at 2.61 Å"}, "shortest_distances_of_other_pairs_Å": {"Na–Rh": 3.19, "Ni–Rh": 3.68, "Rh–Rh": 3.71}, "lowest_mixture_of_other_formulas": [{"formula": "Na2NiRhF7", "space_group": "Imma", "share_of_atoms": 0.611, "formation_energy_eV_per_atom": -2.427, "structure_is_by_analogy": true}, {"formula": "RhF3", "space_group": "R-3c", "share_of_atoms": 0.37, "formation_energy_eV_per_atom": -1.827, "structure_is_from": "the Materials Project"}, {"formula": "Rh", "share_of_atoms": 0.018}], "energy_above_that_mixture_meV_per_atom": 120}, "notes_on_the_results": {"notes": ["Through its 6 F, Na shares faces with 3 Rh, and corners with 3 Ni. Through its 6 F, Ni shares corners with 6 Na and 6 Rh. Through its 6 F, Rh shares faces with 2 Na, and corners with 2 Ni and 4 Rh (Rh–F–Rh 133°).", "Occupations of the d shells' natural orbitals, out of 1 for each spin, with U = 2.4 eV on Ni: Ni, majority 1.00 × 3, 0.99 × 2 and minority 1.00 × 2, 0.99, 0.10 × 2.", "The electrons with a U may settle in several states, and this is the lowest that a search found in this cell.", "Its Fermi level lies about 0.1 eV above a gap of about 0.9 eV, with 1 electron between them for every 18 atoms.", "The crystal comes out as a metal with its U, which suits insulators: a U favours moments, and an order of charges or orbitals that would open a gap can be missed."]}, "run_times": {"relaxation_and_ground_state": ["The learned potential PET-OMat, first guess at the structure, which DFT may not use (18 atoms): 8 s on 4 vCPUs (Intel Xeon).", "r²SCAN+U single point, 9 runs (18 atoms): from 10 s (3×3×3 k-mesh, spin-polarised, light settings) to 22 s (98 k-points, spin-polarised, light settings) on 4 vCPUs (Intel Xeon), summing to 2.4 min.", "r²SCAN+U single point, 20 runs (spin-polarised): from 7 s (18 atoms, 4×4×4 k-mesh, light settings) to 59 s (36 atoms, 64 k-points, light settings) on 16 vCPUs, summing to 8.6 min.", "r²SCAN+U search for the lowest filling of the orbitals, 2 runs (18 atoms, 2×2×2 k-mesh, spin-polarised, light settings): 13 to 47 s each on 4 vCPUs (Intel Xeon).", "r²SCAN+U relaxation, 3 runs (18 atoms, 5×5×5 k-mesh, spin-polarised): from 19 s (6 steps) to 62 s (2 steps) on 16 vCPUs (Intel Xeon), summing to 1.7 min.", "r²SCAN+U single point with band energies, 2 runs (18 atoms, 400 k-points, spin-polarised): 24 s (bands at 12 k-points) and 39 s (bands at 101 k-points) on 16 vCPUs (Intel Xeon).", "Together these used 3.3 vCPU-hours."]}}